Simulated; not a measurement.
{"formula": "Ca3Ti2O7", "space_group": "Cmc2_1", "property": "point defect", "of": {"defect": "Al on Ti's site"}, "method": {"name": "r²SCAN supercell at one k-point, searched from several starting structures in PBEsol, relaxed in VASP, given its energies by single points in our DFT code, corrected for its size, and set against HSE06's band edges", "program": "VASP 6.6.1 for the supercells' structures, with our DFT code for their energies, our DFT code for the band edges and the permittivity, and pydefect 0.10.1 for the correction", "known_error": "Twenty-four acceptors' levels were 0.26 eV from measured ones on average, and mostly too deep, and localised holes were up to 0.8 eV too deep; formation energies were 0.5 eV off for Schottky and Frenkel pairs, nearly all in halides, and a like calculation of neutral oxygen vacancies was 0.8 eV off. All those tests but the oxygen vacancies' had VASP's energies for the supercells, and not our DFT code's. The cells weren't relaxed again in our DFT code, which would usually change the energies only slightly. A capture's relaxation and emission peak are more sensitive to that."}, "notes": ["Charges from +3 to −1 were calculated, in a supercell of 96 atoms whose images lie 10.9 Å apart. There, at one mean-value k-point, away from Γ, VASP relaxed 14 defect structures with PBEsol, and then, with r²SCAN, the best at each charge that the defect held. A relaxation stops, often at its first step in the second functional, once it is predicted to gain under 4 meV more in the first or 8 meV in the second, and that gain is counted. One that runs out of steps may have up to 50 meV left. The size correction (after Kumagai and Oba) uses a static permittivity of 25 to 100 by axis.", "The remaining notes are on the crystal's structure and ground state.", "The gap in r²SCAN is typically 20 to 30% too narrow, by our tests."], "caution": "Some of these results are doubtful; see the notes after them.", "structure": {"cell": {"a": 19.385, "b": 5.406, "c": 5.451}, "sites": [["Ca", "4a", 0, 0.2462, 0], ["Ca", "8b", 0.1876, 0.2415, 0.0761], ["Ti", "8b", 0.0996, 0.2499, 0.5438], ["O", "4a", 0, 0.3215, 0.5516], ["O", "8b", 0.0843, 0.0388, 0.2446], ["O", "8b", 0.1121, 0.4601, 0.824], ["O", "8b", 0.1976, 0.1861, 0.5164]], "relaxed_in": "r²SCAN", "starting_structure": "a calculated one from the Materials Project"}, "values": {"host_band_gap_eV": 4.06, "stable_charges": null, "transition_levels": [{"charges": "+2/+1", "above_valence_band_eV": null, "below_conduction_band_eV": null}, {"charges": "+1/0", "above_valence_band_eV": null, "below_conduction_band_eV": null}, {"charges": "0/-1", "above_valence_band_eV": 0.96, "below_conduction_band_eV": 3.1, "kind": "hole localised at the defect"}], "formation_energy_with_fermi_level_at_valence_band_top_eV": {"+3": null, "+2": null, "+1": null, "0": 1.28, "-1": 2.24}, "formation_energy_with_fermi_level_in_mid_gap_eV": 0.21, "growth_for_these_energies": {"favours_the_defect": "most", "chemical_potentials_from_elements_at_0_K_eV": {"Al": -6.81, "Ti": -8.57}, "in_equilibrium_with": ["the phases into which the crystal would decompose, in its place", "O₂ gas at 1000 K and 1 bar", "solid Ca₂TiO₄ (structure by analogy)", "solid Ca₃Al₂TiO₈ (structure by analogy)"]}, "unpaired_electrons": {"+2": null, "+1": 0, "0": 1, "-1": 0}, "capture_of_a_carrier": {"charge_before": 0, "captures": "electron", "zero_phonon_line_eV": 3.1, "relaxation_energy_eV": 1.17, "mean_phonon_energy_meV": 62, "huang_rhys_factor": 18.9, "classical_barrier_to_nonradiative_capture_eV": 0.79, "emission_peak_if_radiative_eV": 1.93, "emission_width_at_300_K_eV": 0.69}}, "ground_state": {"method": "r²SCAN", "program": "our DFT code", "energy_above_hull_meV_per_atom": 11, "magnetic_order": "none"}, "notes_on_the_results": {"notes": ["Aligned by the mean electrostatic potential, HSE06's valence-band top lies 0.70 eV below r²SCAN's, and its conduction-band bottom 0.47 eV above r²SCAN's, whose gap is 2.89 eV with the supercell's settings. Unless it is said below, a deep level stays put while those edges move, so its depth changes by that edge's shift.", "The formation energies and levels are from single points in our DFT code with r²SCAN, at the same k-point, on the structures that VASP relaxed: the perfect cell's and the defect's at charges of +3, +2, +1, 0 and −1, and also as the trapped hole distorts it. The elements' energies are our DFT code's too, as the chemical potentials are. The structures, the spins, the orbitals that decide which states count and the relaxation that follows a capture are VASP's. So are r²SCAN's own gap and band edges above, and the energy by which the perfect crystal traps a carrier, which therefore compares only roughly with the energies here.", "At the level (0/−1) the hole is localised on a pair of O that were 2.71 Å apart. Its energy is taken from the orbital that it empties, in the distorted cell with that orbital filled, since r²SCAN would spread it out, and moves with the valence-band top from r²SCAN to HSE06.", "At a charge of −1, it has 6 O at 1.91 to 1.94 Å, where Ti had 6 O at 1.92 to 2.01 Å. At a charge of +2, with one unpaired electron and 46% of the atoms' spin on two O, it has 6 O at 1.78 to 2.02 Å, where Ti had 6 O at 1.92 to 2.01 Å, and lies 0.3 Å off the site, and one O atom has moved 1.0 Å off its site. At a charge of 0 the defect has the localised hole. It is shared by two O, which close from 2.71 to 2.42 Å and hold 45% and 38% of its orbital.", "These energies put the crystal 11 meV per atom above its competing phases of other formulas, which is within the functional's error, so it is taken as level with them, which narrows the chemical potentials' range or fixes them.", "At a charge of 0 the defect can capture an electron from the conduction-band bottom, which frees 3.10 eV. The atoms then move, by 1.9 amu^½ Å in mass-weighted distance, and give 1.17 eV to phonons, so the emission peaks at 1.93 eV. Of that relaxation, 0.36 eV is the correction for the cell's size, mostly for the ions' polarisation beyond it. The motion and its forces are only those within the cell. By the forces that set off that motion, the phonons' mean energy is 62 meV, and so the Huang–Rhys factor is 19. That makes the band 0.63 eV wide at half its height in the cold, and 0.69 eV at 300 K. The two states' parabolas cross 0.79 eV up, which is the classical barrier to capture without light. Any error in HSE06's gap passes into these energies. Stiff modes rule the phonons' mean energy, so the Huang–Rhys factor is a lower bound. In our tests in GaN, this method's emission peaks were 0.15 to 0.9 eV too low.", "The closed shell at a charge of +1 came out unstable beside a stable open one, from whose structure it wasn't started. So a lower form or spin of it may have been missed, and its energy and levels aren't settled. By this method a hole also traps itself in the perfect crystal, by 0.65 eV, so no more than the rest of its depth binds it to the defect.", "These numbers aren't settled, and are only for information. With the Fermi level at the valence-band top, the formation energy came out at 0.80 eV at a charge of +1.", "O₂ is taken as no richer than at 1000 K and 1 bar, and all else is at 0 K. With the Fermi level near enough to the valence-band top, or less than 1.82 eV below the conduction-band bottom, its energy is below zero, so it would form until it had pushed the Fermi level back.", "At a charge of +3, where it isn't stable, the last carriers may be the band's own, which only so small a cell holds near the defect. Its structure at a charge of +1 isn't described here, and may differ by bonds that are broken or made. Only the nearest neighbours are listed, so longer bonds may be left out. In such a compound of Ti, HSE06's gap may be too wide as well as too narrow, and the levels' depths err with it. The edges' error also passes into the formation energies of charged states, and of those with a shallow or localised carrier.", "With two or more holes, this defect may have a lower structure than the search found, since two O atoms can then bond, and not every pair was tried. So the values that this is likeliest to change aren't given, and the others are for the structures that were found."]}, "run_times": {"this_property": ["Our DFT code, r²SCAN single point, 8 runs: from 16 s (24 atoms, 36 k-points) to 77 s (96 atoms, 1 k-point, spin-polarised) on 4 vCPUs, summing to 6.3 min.", "Our DFT code, HSE06 single point with band energies (24 atoms, 36 k-points, bands at 3 k-points): 1.9 min on 16 vCPUs (AMD EPYC).", "Our DFT code, r²SCAN single point with band energies, 2 runs (24 atoms, 72 k-points): 28 s (bands at 4 k-points) and 44 s (bands at 14 k-points) on 4 vCPUs.", "Our DFT code, r²SCAN DFPT Γ-point phonons, permittivity and Born charges with their ground state (24 atoms, 75 k-points, further k-points of its own for the field's response): 2.0 min on 16 vCPUs (AMD EPYC).", "pydefect, finite-size charge corrections, 23 runs: 2 to 5 s each on 4 vCPUs, summing to 68 s.", "Its runs, timed or not, include those on the perfect crystal, and any on an element, but not those behind its hull of competing phases."]}}